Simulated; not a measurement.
{"formula": "Pd2Sn", "space_group": "Pnma", "property": "surface energy and work function", "of": {"face": "(1 0 1)", "termination": "Sn, with Pd at 0.31 Å and 2 Pd at 0.79 Å beneath it as cut"}, "method": {"name": "r²SCAN on a slab", "program": "dft", "known_error": "In our r²SCAN tests, work functions were 0.2 eV too low on average and up to 0.7 (37 faces of 16 crystals), and five elements' mean surface energies within 21% of measurement; compounds' are untested."}, "notes": ["The surface stress is rough: in our test on one face of a metal, it went from 0.8 to 1.9 N/m with the mesh and the thickness.", "The cut breaks 27.8 Pd–Sn (2.68 to 3.07 Å) and 18.5 Pd–Pd (2.93 to 3.06 Å) bonds per nm², for the two new faces together.", "The slab is bare and stoichiometric. A learned potential (PET-OMat) chose its cut and starting positions, from which r²SCAN relaxed it. A reconstruction may have been missed, and no other thickness was tried.", "The values leave out spin–orbit coupling."], "values": {"surface_energy_J_per_m2": 1.14, "work_function_eV": 4.62, "tensile_surface_stress_averaged_over_directions_N_per_m": 2.3, "outer_atoms_move_out_from_slab_middle_A": {"Sn": -0.1}}, "structure": {"cell": {"a": 5.701, "b": 4.335, "c": 8.16}, "sites": [["Pd", "4c", 0.0479, 0.25, 0.2079], ["Pd", "4c", 0.1718, 0.25, 0.5603], ["Sn", "4c", 0.205, 0.25, 0.8881]], "relaxed_in": "r²SCAN", "starting_structure": "a calculated one from the Materials Project", "slab": {"atoms": 36, "thickness_A": 14.0, "surface_cell": {"a": 4.33, "b": 9.95, "gamma": 90.0}}}, "ground_state": {"method": "r²SCAN", "program": "dft", "energy_above_hull_meV_per_atom": 0, "magnetic_order": "none"}, "notes_on_the_results": {"notes": ["Another cut of this face gives 1.21 J/m²."]}, "run_times": {"this_property": ["The learned potential PET-OMat, first guess at the structure, which DFT may not use (12 atoms): 11 s on 4 vCPUs (AMD EPYC).", "The learned potential PET-OMat, screening and relaxations of candidate slabs, 3 runs (at most 112 atoms): from 32 s (1 face) to 3.5 min (14 faces) on 16 vCPUs, summing to 4.8 min.", "r²SCAN relaxation in a fixed cell, 5 runs (cell with vacuum): from 30 s (24 atoms, 45 k-points, 5 steps) to 61 s (36 atoms, 36 k-points, 5 steps) on 16 vCPUs (AMD EPYC), summing to 3.7 min.", "r²SCAN single point, 8 runs: from 18 s (12 atoms, 1,040 k-points) to 63 s (24 atoms, 130 k-points, cell with vacuum) on 16 vCPUs, summing to 5.0 min.", "Together these used 3.6 vCPU-hours.", "These runs were for 5 cuts of its faces together."]}}